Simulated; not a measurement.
{"formula": "BaCa(CO3)2", "space_group": "P2_1/m", "property": "point defect", "of": {"defect": "Li on Ca's site"}, "method": {"name": "HSE06 supercell at one k-point, with the atoms held where r²SCAN left them after a search in PBEsol, and corrected for its size", "program": "VASP 6.6.1, with our DFT code for the band gap and the permittivities, and pydefect 0.10.1 for the correction", "known_error": "Only two deep acceptors' levels were checked, which were 0.06 and 0.13 eV deeper than measured; it binds localised holes less deeply than our study in r²SCAN, by up to 2 eV in the widest gaps."}, "notes": ["Charges from +1 to −1 were calculated, in a supercell of 80 atoms whose images lie 10.3 Å apart. There, at one mean-value k-point, away from Γ, VASP relaxed six defect structures with PBEsol, and then, with r²SCAN, the best at each charge that the defect held. A relaxation stops, often at its first step in the second functional, once it is predicted to gain under 4 meV more in the first or 8 meV in the second, and that gain is counted. One that runs out of steps may have up to 50 meV left. The size correction (after Kumagai and Oba) uses a static permittivity of 7.4 to 9.6 by axis.", "Only the nearest neighbours are listed, so longer bonds may be left out.", "The remaining notes are on the crystal's structure and ground state.", "The gap in r²SCAN is typically 20 to 30% too narrow, by our tests."], "caution": "Some of these results are doubtful; see the notes after them.", "structure": {"cell": {"a": 6.541, "b": 5.249, "c": 8.094, "beta": 106.21}, "sites": [["Ba", "2e", 0.2102, 0.25, 0.3518], ["Ca", "2e", 0.3038, 0.25, 0.8767], ["C", "2e", 0.7478, 0.25, 0.399], ["C", "2e", 0.7531, 0.25, 0.8854], ["O", "2e", 0.64, 0.25, 0.5085], ["O", "2e", 0.9374, 0.25, 0.8638], ["O", "4f", 0.1923, 0.5382, 0.6538], ["O", "4f", 0.3475, 0.5394, 0.1064]], "relaxed_in": "r²SCAN", "starting_structure": "a measured one from the Crystallography Open Database"}, "values": {"host_band_gap_eV": 6.72, "stable_charges": [0, -1], "further_charges_may_be_stable": true, "transition_levels": [{"charges": "0/-1", "above_valence_band_eV": null, "below_conduction_band_eV": null}]}, "ground_state": {"method": "r²SCAN", "program": "our DFT code", "energy_above_hull_meV_per_atom": 0, "magnetic_order": "none"}, "notes_on_the_results": {"notes": ["VASP then ran HSE06 on two of the defect's structures and on the perfect cell, with the atoms held. Those are the states that were stable in r²SCAN or might become so, and the hybrid hasn't tested any other charge. The valence-band top is the perfect cell's highest level, moved by r²SCAN's step from its k-point to the true top, and the gap of 6.7 eV is HSE06's by our DFT code.", "As the Fermi level rises through the gap, the defect's charge goes from 0 to −1. (0/−1) isn't settled: at a charge of 0, the study in r²SCAN, with self-interaction taken out, traps its hole, and the hybrid binds it less than that study does, and by under 0.6 eV if at all, on a structure from that study. It isn't known whether the defect can turn positive.", "Counting from the valence-band top, the study from r²SCAN's energies, in the same gap, has (0/−1) at 1.63 eV. That study's energy at a charge of 0 isn't plain r²SCAN's, whose self-interaction tends to spread a carrier. The trapped hole's energy is taken from its orbital, as calculated in the same structure without that carrier.", "At a charge of −1, it has 5 O at 2.01 to 2.41 Å, where Ca had 7 O at 2.31 to 2.50 Å (of which 2 O are now 2.95 to 2.99 Å away), and lies 0.4 Å off the site.", "With self-interaction taken out, the study in r²SCAN traps a hole 1.63 eV from the valence-band top, at a charge of 0. Methods can differ by half an eV or more on such a carrier, even on one structure.", "These further numbers aren't settled. A state at a charge of 0 isn't counted, since a carrier is bound less than in r²SCAN with its self-interaction taken out. If it is counted, then by HSE06's own states, at 0 and −1, (0/−1) lies 0.57 eV above the valence-band top. The energy of so spread a hole depends on the cell. At its one k-point, the perfect crystal's highest filled level lies 0.18 eV below the valence-band top, and the hole gains up to 0.12 eV by exchange with itself.", "No starting structure put a second hole into the first one's distortion, so a state with two may lie lower than any here, which would deepen its level or add one.", "HSE06 often makes so wide a gap too narrow, by a few tenths of an eV or, in the widest, by over 2 eV, so levels may lie further from one edge or both than is given, and one just inside the true gap may be missed."]}, "run_times": {"this_property": ["Our DFT code, r²SCAN single point (20 atoms, 36 k-points): 9 s on 4 vCPUs (AMD EPYC).", "Our DFT code, HSE06 single point with band energies (20 atoms, 24 k-points, bands at 2 k-points): 53 s on 16 vCPUs (AMD EPYC).", "Our DFT code, r²SCAN single point with band energies (20 atoms, 72 k-points, bands at 4 k-points): 15 s on 4 vCPUs (AMD EPYC).", "Our DFT code, r²SCAN DFPT Γ-point phonons, permittivity and Born charges with their ground state (20 atoms, 36 k-points, further k-points of its own for the field's response): 36 s on 16 vCPUs (AMD EPYC).", "pydefect, finite-size charge corrections, 15 runs: 2 to 3 s each on 4 vCPUs, summing to 31 s.", "Its runs, timed or not, include those on the perfect crystal, and the semilocal search for the defect's structures."]}}